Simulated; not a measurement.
{"formula": "CsRbGeS3", "space_group": "C2/m", "property": "band gap", "method": {"name": "HSE06, without phonons or spin–orbit coupling, but for the values that name the coupling", "program": "dft", "known_error": "In our tests on 150 semiconductors to which it gave 1 to 4 eV, HSE06 missed the measured gap by 0.3 eV on average, and was up to about 1 eV too narrow in ionic ones."}, "notes": ["Coordinates of k are in the reciprocal axes of the conventional cell."], "structure": {"cell": {"a": 13.601, "b": 7.005, "c": 9.866, "beta": 126.31}, "sites": [["Cs", "4i", 0.1996, 0, 0.8181], ["Rb", "4i", 0.4198, 0, 0.6424], ["Ge", "4i", 0.1207, 0, 0.1866], ["S", "4g", 0, 0.2394, 0], ["S", "4i", 0.116, 0, 0.401], ["S", "4i", 0.2987, 0, 0.2379]], "relaxed_in": "r²SCAN+rVV10", "starting_structure": "a calculated one, made by putting other elements into a structure from the Materials Project or the Crystallography Open Database and relaxing it with the learned potential PET-OMat"}, "values": {"band_gap_eV": 3.44, "gap_type": "indirect", "valence_top_at": "Γ", "conduction_bottom_at": "zone-boundary point k = (1, 0, −0.5)", "least_direct_gap_eV": 3.54, "least_direct_gap_at": "zone-boundary point k = (1, 0, −0.5)", "band_gap_with_spin_orbit_eV": 3.44}, "ground_state": {"method": "r²SCAN+rVV10", "program": "dft", "energy_above_hull_meV_per_atom": 0, "band_gap_eV": 2.68, "magnetic_order": "none"}, "notes_on_the_results": {"notes": ["Spin–orbit coupling doesn't change the gap in r²SCAN on this structure, and so is taken not to change HSE06's."]}, "run_times": {"this_property": ["HSE06 single point with band energies (12 atoms, 30 k-points, bands at 5 k-points): 17 s on 16 vCPUs (Intel Xeon).", "r²SCAN single point, 2 runs (12 atoms): 16 s (30 k-points) and 26 s (108 k-points) on 4 vCPUs (Intel Xeon).", "r²SCAN single point with band energies (12 atoms, 30 k-points, bands at 62 k-points): 15 s on 16 vCPUs (Intel Xeon).", "r²SCAN single point with band energies (12 atoms, 30 k-points, bands at 10 k-points): 14 s on 4 vCPUs (Intel Xeon).", "r²SCAN+SOC single point with band energies (12 atoms, 30 k-points, with a search for the band edges over many further k-points): 23 s on 16 vCPUs (Intel Xeon).", "Together these used 18 vCPU-minutes.", "Of these, the runs added for a study of the band edges with spin–orbit coupling (methods run: r²SCAN, r²SCAN+SOC) used 14 vCPU-minutes.", "A calculation may also rest on runs that weren't added for it."]}}